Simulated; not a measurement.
{"formula": "Mn2TiO4", "space_group": "P4_322", "property": "electric field gradients and quadrupole couplings", "method": {"name": "r²SCAN+U (U = 1.7 eV on Mn and 1.4 eV on Ti)", "program": "dft", "known_error": "In our tests on 74 crystals, none a known magnet or with a U, 83 quadrupole couplings lay typically 10% from the measured ones, but small ones can be far off, and in four salts with nearly degenerate d orbitals Fe's Mössbauer splittings were mostly 1.6 to 3 times too large."}, "notes": ["The gradients are for atoms at rest. Vzz is the tensor's principal value of largest size. A coupling is the size of eQVzz/h, for the isotope's tabulated quadrupole moment Q (Stone, IAEA, INDC(NDS)-0833, 2021). A site's number counts its element's sites in the structure's order.", "The gradients are those of the magnetic state, whose order, uneven filling of the orbitals or slight distortion can give a site a gradient or an asymmetry that the structure's symmetry forbids. Where it makes a site's atoms differ, the largest is given. An NQR line leaves out the hyperfine field of that order, which would split it.", "The remaining notes are on the crystal's structure and ground state.", "In our tests on oxides of divalent Mn or Ni, the gap in r²SCAN with a U was mostly too narrow, by up to 1.8 eV.", "r²SCAN+U can choose the wrong magnetic order, or give one to a crystal that really has none."], "structure": {"cell": {"a": 6.168, "c": 8.59}, "sites": [["Mn", "4a", 0, 0.2528, 0], ["Mn", "4c", 0.2512, 0.2512, 0.625], ["Ti", "4b", 0.5, 0.245, 0], ["O", "8d", 0.0354, 0.2716, 0.2538], ["O", "8d", 0.2702, 0.4845, 0.0209]], "relaxed_in": "r²SCAN+U (U = 1.7 eV on Mn and 1.4 eV on Ti)", "starting_structure": "a calculated one from the Materials Project"}, "values": {"sites": {"Mn1": {"Vzz_1e21_V_per_m2": -2.68, "asymmetry": 0.28, "Vzz_axis": "at 43° to its shortest bond (to O)", "isotope": "55Mn", "quadrupole_coupling_size_MHz": 21.4, "highest_NQR_line_MHz": 6.32}, "Mn2": {"Vzz_1e21_V_per_m2": 1.07, "asymmetry": 0.57, "Vzz_axis": "at 43° to its shortest bond (to O)", "isotope": "55Mn", "quadrupole_coupling_size_MHz": 8.56, "highest_NQR_line_MHz": 2.43}, "Ti": {"Vzz_1e21_V_per_m2": -0.7, "asymmetry": 0.34, "isotope": "49Ti", "quadrupole_coupling_size_MHz": 4.15, "highest_NQR_line_MHz": 0.879}, "O1": {"Vzz_1e21_V_per_m2": 1.41, "asymmetry": 0.24, "isotope": "17O", "quadrupole_coupling_size_MHz": 0.875, "highest_NQR_line_MHz": 0.26}, "O2": {"Vzz_1e21_V_per_m2": 1.5, "asymmetry": 0.26, "isotope": "17O", "quadrupole_coupling_size_MHz": 0.931, "highest_NQR_line_MHz": 0.276}}}, "ground_state": {"method": "r²SCAN+U", "program": "dft", "energy_above_hull_meV_per_atom": 0, "magnetic_order": "ferrimagnetic"}, "notes_on_the_results": {"notes": ["By Löwdin's projections, Mn1's d orbitals hold 5.26 electrons, and dxy + dx²−y² − (dxz + dyz)/2 − dz² is −0.04, with z along the axis of Vzz; Mn2's d orbitals hold 5.23 electrons, and dxy + dx²−y² − (dxz + dyz)/2 − dz² is +0.01, with z along the axis of Vzz. These counts move charge from anions to cations, so they compare only between sites with like neighbours, and to about 0.03 electron. A positive imbalance makes Vzz more positive, but uneven p orbitals, which aren't counted, often outweigh it."]}, "run_times": {"this_property": ["r²SCAN+U single point with electric field gradients (28 atoms, 180 k-points, spin-polarised): 49 s on 16 vCPUs (AMD EPYC).", "r²SCAN+U single point (28 atoms, 180 k-points, spin-polarised): 52 s on 16 vCPUs (AMD EPYC).", "Together these used 27 vCPU-minutes."]}}